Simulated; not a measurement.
{"formula": "BaCaPd8B2", "space_group": "P6/mmm", "property": "optical response and colour of a metal", "method": {"name": "r²SCAN", "program": "dft", "known_error": "In our tests on 21 metals, its reflectance near 633 nm missed the measured one by 4 percentage points in the median, but by 19 to 28 in copper, TiN and AuAl₂, and in an earlier test by 38 in VN."}, "notes": ["The spectrum is that of independent particles, without local fields or spin–orbit coupling. The free electrons' damping isn't calculated, but taken as 0.1 eV. The transitions between bands are smeared by 0.1 eV, and their lifetimes, which would smooth peaks and dips, are left out.", "A reflectance is a flat surface's at normal incidence, and the colour is that of its mirror reflection in daylight. They and ε are means over polarisations. The film is free-standing and has that mean ε, and the sunlight is AM1.5G. The sphere is far smaller than the wavelength, and a value for a range is a mean over photon energy. The dip is the lowest clear local minimum from 390 to 750 nm, and its place is only rough.", "The lowest plasmon is taken as the first energy at which ε₁ rises through zero with an ε₂ under 2, or under 5 if that zero is sharp. The strongest peak of energy loss can lie far higher. Over 8 eV ε₁ often grazes zero, so the plasmon can be many eV wide, and another zero could have counted. Its energy hasn't been tested against measurement."], "values": {"unscreened_plasma_energy_of_free_electrons_eV": 3.36, "least_unscreened_plasma_energy_over_polarisations_eV": 3.03, "polarisation_of_plasmon_and_onset": "along c", "lowest_plasmon_eV": 8.39, "interband_onset_eV": null, "reflectance_percent": {"450 nm": 50, "550 nm": 52, "633 nm": 49, "650 nm": 49}, "permittivity_at_633_nm": {"ε1": 1.7, "ε2": 17}, "dip_in_reflectance": {"wavelength_nm": 650, "reflectance_percent": 49}, "interband_ε2": {"0.5 eV": 64, "0.75 eV": 48, "1 eV": 31, "1.25 eV": 22, "1.5 eV": 22, "2 eV": 17, "3 eV": 11, "5 eV": 4.6}, "colour_CIELAB": {"L*": 77, "a*": -3, "b*": 1, "C*": 3}, "sunlight_absorbed_by_an_opaque_piece_percent": 44, "daylight_through_a_10_nm_film_percent": 26, "width_of_hyperbolic_range_eV": 0.0, "absorption_of_a_small_sphere_in_water_um2_per_um3": {"400 to 700 nm": 17, "700 to 1350 nm": 6.3}, "mean_interband_ε2_from_800_to_2500_nm": 36}, "structure": {"cell": {"a": 5.535, "c": 7.528}, "sites": [["Ba", "1a", 0, 0, 0], ["Ca", "1b", 0, 0, 0.5], ["Pd", "2c", "1/3", "2/3", 0], ["Pd", "6i", 0.5, 0, 0.3084], ["B", "2d", "1/3", "2/3", 0.5]], "relaxed_in": "r²SCAN", "starting_structure": "a guess, made by putting other elements into another crystal's structure, and relaxing or resizing it with learned potentials"}, "ground_state": {"method": "r²SCAN", "program": "dft", "energy_above_hull_meV_per_atom": 0, "magnetic_order": "none"}, "notes_on_the_results": {"notes": ["The free electrons' plasma energy is 3.36 eV (3.0 across c and 3.9 along c). The plasmon is given for light polarised along c, where the crystal conducts best. That polarisation's ε₁ first rises through zero at 5.57 eV, but with an ε₂ of 3.4 that is too damped to count as a plasmon. With such a loss a zero counts only if its width is under a fifth of its energy, and this one's width is 3.23 eV. The lowest zero that is sharp, or has little loss, is the plasmon at 8.39 eV.", "Up to 8 eV, the mean ε₂ of the transitions between bands has a local peak of 64 at 0.5 eV. For light polarised along c, the ε₂ of the transitions between bands is already over 1 at 0.3 eV, the lowest energy that is looked at, so no onset is given. A clear window, in which it stays under 1 just above the plasmon, is looked for only where the plasmon lies under 5 eV.", "At 633 nm, by axis, ε is 4.1 + 15i across c and −3.2 + 19i along c. Depending on the polarisation, it reflects 45% across c and 56% along c, a contrast of 11 points.", "The absorption of a small sphere of it in water has no strong, clear peak between 0.5 and 5 eV, but rises to 89 μm² per μm³ by 5 eV. The sphere's plasmon needs ε₁ near −3.5 and a small ε₂.", "From 6.07 eV to 7.11 eV, ε₁ is negative for one polarisation and positive for another, and that is the widest of several such stretches. But to count as hyperbolic it has to be larger in size than ε₂ in both, and no such range is 0.05 eV wide. Within that stretch it comes nearest at 6.88 eV, where ε is −0.79 + 2.9i across c and 0.80 + 3.5i along c."]}, "run_times": {"this_property": ["r²SCAN single point with independent-particle optics (12 atoms, 384 k-points, 196 bands, k·p interpolation between the k-points): 2.9 min on 4 vCPUs (AMD EPYC)."]}}